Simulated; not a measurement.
{"material": "amorphous SiO₂/largely crystalline HfO₂ with an oxide layer of 75% C and 25% Dy", "family": "dipole layers between amorphous silica and largely crystalline hafnia", "design": {"dopant": "Dy", "codopant": "C", "share": 75}, "added_cations_1e14_per_cm2": {"C": 5.44, "Dy": 1.81}, "method": "Learned potentials made this structure. NEP89 quenched the two films, and PET-MAD relaxed them, and then, with every mass set to 25 u, melted the middle of the stack at 5000 K, held it at 3200 K for 4.5 ps, cooled it to 1400 K in 9 ps and then to 100 K, and relaxed it. r²SCAN in our DFT code at 500 eV (PAW, Γ point, dipole correction) then relaxed it for up to 12 steps, towards 0.12 eV/Å. Atoms tagged 0 stayed where the potentials put them, and those tagged 2 moved as one body. The undoped stacks' and crystalline oxides' values were calculated beforehand in our DFT code, with the same PAW files. A threshold shift is the vacuum step of a blank, which is the same stack with a layer of HfO₂, less this stack's. The learned potential is poor for open 4f shells, so it melted Y in place of Dy, and only the DFT relaxation tells the two apart. There Dy is trivalent, with its 4f electrons held in the core, so their levels are left out of the gap. In trials with C alone, no chain of bonds joined the silica to the hafnia in 12 of 16 cells. The shift of such a cell is that of two separate faces with the oxide between them, and not of a bonded gate stack. About half of the carbon was free CO₂.", "check_against_measurements": "This method missed its check: for six elements, differences between mean shifts were 0.32 V off, where 0.25 was allowed and predicting no change gives 0.44. That supports a large change's direction, and not its size. The other quantities are unchecked. No measured shift was compared for C. Measured with Dy alone, in other stacks: about −0.25 V from a 1 nm cap, of which an unknown share reached the interface (Van Elshocht et al., Journal of Vacuum Science and Technology B 27, 209, 2009).", "limits": "There is no silicon channel, gate metal or fixed charge, and the layer was put at the interface by hand. The potentials have no explicit long-range electrostatics. PET-MAD's energies favour large dipoles more than r²SCAN's do, so it probably exaggerates differences between layers. The slab's free faces can set its gap. The melt's height is fixed by an assumed volume for each oxide, which the added thickness mostly repeats.", "note": "This is one small glass. Its step scatters from glass to glass by 0.6 to 1.2 V, depending on the layer, so only the mean of many is a prediction. A state's shares are as our DFT code divides it among the atoms, and another division would give other shares.", "caution": "Some of these results are doubtful; see the notes after them.", "zero_of_the_shifts": "The blank only adds HfO₂ to HfO₂, which should shift nothing, yet its vacuum step lies 0.26 ± 0.05 V from that of the stack with no layer, for an unknown cause. So the zero of these shifts is unsure by about that much, and those from the blank were mostly more negative than the measured ones.", "r2SCAN": {"vacuum_step_hafnia_less_silica_eV": -3.062, "slab_gap_eV": 1.467, "highest_filled_state_shares": {"Si": 0.05, "O": 0.94, "Hf": 0.01, "C": 0.0, "Dy": 0.0}, "lowest_empty_state_shares": {"Si": 0.0, "O": 0.4, "Hf": 0.6, "C": 0.0, "Dy": 0.0}, "threshold_shift_V": 1.278, "largest_force_left_eV_per_angstrom": 1.52, "dopants": {"C": {"effective_coordination_number": 2.45, "oxygen_bond_angstrom": 1.223, "share_of_its_oxygens_on_Si": 0.0, "share_of_its_oxygens_on_Hf": 0.47}, "Dy": {"effective_coordination_number": 6.26, "oxygen_bond_angstrom": 2.294, "share_of_its_oxygens_on_Si": 0.0, "share_of_its_oxygens_on_Hf": 0.85}}, "Si_O_Si_bridges": 47, "oxygens_on_one_Si": 2, "O_O_bonds": 0}, "structure_from_the_learned_potentials": {"cell_angstrom": [10.5, 10.5, 30.0], "elements": "Si Si Si O O Si O Si O O O O O Si O Si O Si O O O Si O O Si O O O O O Si Si Si O Si Si O Si O O O O Si O Si O O O O O Si Si O O O Si Si O O O Si O O Si O O O O O O O O O O Hf O Hf Hf Hf O O Hf O O O O O O Hf Hf O Hf Hf O O Hf Hf O O Hf Hf Hf O O O Hf O Hf O Hf Hf O O O O O Hf O O Hf O O O O O O O O O O Hf O O O O O Hf O O Hf O O O Hf C O O O C O C O O Dy O O O O C O O O O O C Dy C", "tags": "01111111100001010101110111110010001100111110011111000000000100001001011121112222112112211221212212122121211122121112112211112121121122212122222111111111111111111111111", "positions_angstrom": [[6.223, 4.49, 6.481], [6.315, 4.359, 9.558], [8.469, 2.478, 10.396], [4.221, 2.954, 12.258], [0.332, 5.926, 11.755], [1.467, 5.618, 10.603], [0.961, 4.999, 9.22], [0.073, 7.405, 12.368], [1.624, 9.186, 13.503], [4.187, 0.811, 5.83], [7.568, 8.087, 5.932], [6.368, 3.982, 8.009], [7.666, 4.291, 5.733], [5.05, 7.167, 12.284], [9.73, 7.758, 7.413], [4.559, 1.399, 11.977], [4.166, 2.169, 8.024], [7.372, 0.487, 12.048], [9.373, 4.705, 7.667], [8.545, 1.599, 11.78], [3.54, 0.421, 12.796], [2.96, 9.441, 12.517], [4.89, 8.663, 6.285], [1.359, 7.719, 13.39], [7.795, 8.137, 12.466], [7.083, 5.756, 9.745], [7.783, 7.915, 10.858], [6.948, 10.389, 10.617], [3.679, 10.112, 8.124], [10.27, 10.38, 7.141], [7.5, 0.163, 9.127], [9.988, 9.17, 8.155], [6.169, 7.696, 6.741], [6.127, 0.39, 8.306], [6.648, 7.295, 9.86], [4.059, 4.402, 11.559], [9.416, 6.224, 5.384], [9.2, 7.764, 5.878], [9.73, 3.411, 10.075], [2.492, 4.614, 11.307], [4.013, 8.262, 12.857], [0.135, 8.469, 11.147], [1.477, 8.524, 10.203], [8.571, 9.499, 8.832], [10.389, 3.931, 8.68], [5.254, 7.443, 10.694], [8.374, 1.518, 9.098], [7.078, 3.29, 10.502], [2.133, 7.041, 10.184], [7.868, 9.713, 12.92], [9.216, 4.729, 6.037], [3.746, 9.859, 6.504], [6.428, 7.874, 8.364], [5.076, 3.48, 5.875], [2.205, 9.547, 5.963], [0.645, 10.102, 5.807], [0.906, 2.618, 6.138], [0.977, 9.071, 8.775], [0.717, 1.18, 5.336], [4.808, 4.446, 10.128], [3.995, 2.358, 6.404], [5.842, 6.102, 6.443], [2.51, 2.918, 6.012], [4.596, 0.791, 8.787], [4.468, 1.049, 10.383], [0.59, 2.769, 7.758], [10.373, 3.712, 5.461], [2.545, 9.466, 10.95], [10.183, 8.895, 5.112], [6.467, 7.418, 13.069], [6.029, 1.149, 12.632], [4.6, 5.622, 12.51], [9.754, 4.717, 23.066], [4.477, 0.971, 21.218], [6.238, 2.281, 20.807], [6.258, 6.169, 19.066], [1.005, 0.582, 23.358], [6.254, 8.49, 24.455], [2.75, 3.244, 24.458], [6.254, 9.964, 23.066], [4.469, 6.225, 21.117], [9.746, 2.371, 20.814], [6.253, 1.992, 22.873], [2.744, 1.084, 19.25], [5.188, 0.796, 16.077], [4.502, 1.947, 24.831], [1.004, 1.952, 24.831], [4.637, 8.773, 20.878], [7.993, 10.241, 19.687], [9.753, 3.246, 24.458], [2.755, 9.967, 23.072], [9.686, 7.614, 20.781], [6.25, 3.243, 24.457], [2.652, 6.715, 19.085], [1.004, 7.2, 24.831], [9.757, 8.495, 24.46], [4.467, 10.314, 19.491], [2.754, 1.994, 22.872], [6.233, 9.303, 16.2], [4.503, 0.58, 23.357], [4.501, 5.829, 23.351], [0.962, 10.218, 19.442], [6.257, 7.241, 22.869], [8.057, 6.188, 21.1], [7.999, 1.948, 24.829], [10.051, 7.782, 17.402], [2.509, 4.852, 14.901], [2.765, 2.375, 20.797], [8.004, 7.198, 24.824], [1.003, 5.834, 23.355], [6.276, 7.433, 20.76], [1.0, 4.394, 24.884], [4.641, 3.353, 20.252], [10.34, 4.154, 19.804], [7.878, 3.334, 20.309], [4.502, 4.389, 24.879], [2.7, 7.959, 17.505], [0.955, 8.64, 20.867], [9.76, 1.997, 22.874], [2.754, 8.493, 24.458], [4.438, 6.862, 17.118], [1.004, 3.459, 21.502], [0.138, 3.078, 13.857], [8.019, 0.966, 21.274], [8.002, 4.39, 24.88], [9.703, 1.031, 19.284], [9.756, 9.967, 23.071], [7.97, 8.747, 21.066], [1.186, 6.937, 16.733], [6.253, 4.714, 23.066], [2.861, 7.681, 20.824], [0.999, 0.969, 21.169], [4.505, 7.196, 24.824], [2.752, 7.244, 22.871], [9.764, 7.246, 22.872], [9.137, 7.476, 13.093], [8.002, 5.829, 23.353], [2.174, 4.196, 19.826], [2.75, 4.717, 23.069], [8.003, 0.579, 23.358], [4.506, 9.637, 24.882], [8.002, 9.639, 24.883], [1.006, 9.643, 24.888], [6.269, 7.648, 17.41], [2.921, 4.503, 15.912], [9.324, 9.209, 15.668], [0.981, 5.759, 21.125], [9.548, 9.053, 19.081], [9.034, 10.337, 15.562], [6.445, 8.837, 19.038], [5.272, 10.17, 16.477], [6.428, 4.334, 15.414], [6.286, 0.92, 19.275], [4.147, 5.176, 19.062], [2.806, 9.121, 19.295], [9.595, 4.948, 14.752], [8.12, 6.98, 17.11], [4.361, 9.645, 17.389], [10.126, 4.02, 14.288], [7.978, 3.772, 17.045], [1.025, 9.331, 17.566], [8.752, 0.948, 15.504], [3.341, 4.137, 16.943], [9.933, 6.619, 19.046], [7.214, 4.04, 16.196], [8.356, 5.142, 19.111], [1.004, 4.48, 20.538]]}, "structure_after_r2SCAN": {"cell_angstrom": [10.5, 10.5, 30.0], "elements": "Si Si Si O O Si O Si O O O O O Si O Si O Si O O O Si O O Si O O O O O Si Si Si O Si Si O Si O O O O Si O Si O O O O O Si Si O O O Si Si O O O Si O O Si O O O O O O O O O O Hf O Hf Hf Hf O O Hf O O O O O O Hf Hf O Hf Hf O O Hf Hf O O Hf Hf Hf O O O Hf O Hf O Hf Hf O O O O O Hf O O Hf O O O O O O O O O O Hf O O O O O Hf O O Hf O O O Hf C O O O C O C O O Dy O O O O C O O O O O C Dy C", "tags": "01111111100001010101110111110010001100111110011111000000000100001001011121112222112112211221212212122121211122121112112211112121121122212122222111111111111111111111111", "positions_angstrom": [[6.223, 4.49, 6.481], [6.298, 4.377, 9.554], [8.459, 2.482, 10.354], [4.254, 3.067, 12.196], [0.025, 5.818, 11.38], [1.373, 5.657, 10.505], [1.021, 4.981, 9.091], [0.073, 7.137, 12.377], [2.017, 9.662, 14.14], [4.187, 0.811, 5.83], [7.568, 8.087, 5.932], [6.368, 3.982, 8.009], [7.666, 4.291, 5.733], [4.968, 7.287, 12.265], [9.73, 7.758, 7.413], [4.596, 1.502, 11.94], [4.166, 2.169, 8.024], [7.372, 0.487, 11.968], [9.373, 4.705, 7.667], [8.568, 1.574, 11.712], [3.628, 0.576, 12.807], [2.907, 9.616, 12.764], [4.89, 8.663, 6.285], [1.34, 6.965, 13.26], [7.814, 8.11, 12.464], [7.055, 5.772, 9.753], [7.777, 7.886, 10.865], [6.932, 10.366, 10.568], [3.679, 10.112, 8.124], [10.27, 10.38, 7.141], [7.502, 0.162, 9.093], [9.988, 9.17, 8.155], [6.169, 7.696, 6.741], [6.127, 0.39, 8.306], [6.628, 7.311, 9.868], [3.988, 4.505, 11.497], [9.416, 6.224, 5.384], [9.2, 7.764, 5.878], [9.721, 3.406, 10.053], [2.433, 4.667, 11.207], [4.027, 8.413, 12.897], [0.025, 8.367, 11.244], [1.359, 8.564, 10.333], [8.571, 9.499, 8.832], [10.389, 3.931, 8.68], [5.236, 7.536, 10.684], [8.351, 1.53, 9.056], [7.066, 3.293, 10.481], [2.061, 7.098, 10.172], [7.856, 9.711, 12.838], [9.216, 4.729, 6.037], [3.746, 9.859, 6.504], [6.428, 7.874, 8.364], [5.076, 3.48, 5.875], [2.205, 9.547, 5.963], [0.645, 10.102, 5.807], [0.906, 2.618, 6.138], [0.977, 9.071, 8.775], [0.717, 1.18, 5.336], [4.787, 4.516, 10.086], [3.995, 2.358, 6.404], [5.842, 6.102, 6.443], [2.51, 2.918, 6.012], [4.596, 0.791, 8.787], [4.482, 1.09, 10.365], [0.59, 2.769, 7.758], [10.373, 3.712, 5.461], [2.298, 9.538, 11.247], [10.183, 8.895, 5.112], [6.412, 7.494, 13.089], [6.09, 1.248, 12.55], [4.519, 5.731, 12.455], [9.188, 5.378, 21.825], [3.895, 1.599, 20.0], [5.666, 2.902, 19.544], [5.682, 6.785, 17.844], [0.439, 1.243, 22.118], [5.688, 9.152, 23.215], [2.184, 3.905, 23.218], [5.688, 10.625, 21.826], [3.917, 6.849, 19.906], [9.19, 2.978, 19.546], [5.687, 2.653, 21.633], [2.14, 1.726, 18.02], [5.011, 1.66, 15.213], [3.936, 2.608, 23.59], [0.438, 2.613, 23.59], [4.074, 9.392, 19.596], [7.405, 10.831, 18.466], [9.188, 3.907, 23.218], [2.189, 10.628, 21.832], [9.101, 8.25, 19.534], [5.685, 3.904, 23.217], [2.135, 7.353, 17.821], [0.438, 7.861, 23.591], [9.191, 9.156, 23.219], [3.863, 10.93, 18.232], [2.188, 2.656, 21.632], [5.817, 10.032, 15.047], [3.938, 1.241, 22.117], [3.935, 6.49, 22.111], [0.418, 10.8, 18.184], [5.691, 7.902, 21.628], [7.482, 6.813, 19.893], [7.434, 2.609, 23.589], [9.43, 8.337, 16.176], [2.562, 4.588, 13.933], [2.204, 3.021, 19.545], [7.439, 7.858, 23.584], [0.437, 6.495, 22.115], [5.701, 8.055, 19.489], [0.434, 5.055, 23.644], [4.057, 3.98, 19.053], [9.76, 4.791, 18.581], [7.312, 3.948, 19.092], [3.936, 5.05, 23.639], [2.055, 8.652, 15.884], [0.406, 9.252, 19.627], [9.194, 2.658, 21.634], [2.188, 9.154, 23.217], [3.896, 7.502, 15.898], [0.443, 4.081, 20.271], [0.437, 2.967, 12.976], [7.467, 1.588, 20.052], [7.436, 5.051, 23.64], [9.154, 1.646, 18.03], [9.19, 10.628, 21.831], [7.377, 9.376, 19.898], [0.512, 7.43, 15.67], [5.687, 5.375, 21.825], [2.288, 8.298, 19.481], [0.42, 1.571, 19.959], [3.939, 7.856, 23.584], [2.186, 7.905, 21.631], [9.198, 7.907, 21.632], [9.101, 7.401, 13.155], [7.436, 6.49, 22.113], [1.593, 4.828, 18.572], [2.185, 5.378, 21.829], [7.438, 1.24, 22.118], [3.94, 10.298, 23.642], [7.436, 10.3, 23.643], [0.44, 10.304, 23.648], [5.697, 8.261, 16.074], [3.115, 4.393, 14.903], [8.539, 10.24, 15.19], [0.418, 6.381, 19.894], [8.964, 9.659, 17.95], [8.396, 11.352, 14.861], [5.949, 9.393, 17.79], [4.924, 10.954, 15.408], [6.24, 4.425, 14.067], [5.714, 1.535, 18.071], [3.597, 5.851, 17.8], [2.254, 9.752, 17.961], [9.582, 4.526, 14.028], [7.513, 7.475, 15.929], [3.966, 10.401, 16.197], [10.265, 3.762, 13.476], [7.401, 4.149, 16.071], [0.388, 9.871, 16.38], [8.209, 1.95, 14.547], [3.662, 4.21, 15.941], [9.308, 7.231, 17.864], [6.836, 4.27, 15.03], [7.738, 5.77, 17.86], [0.432, 5.104, 19.299]]}, "notes_on_the_results": {"known_limit": "Where our DFT code holds a lanthanide's 4f shell in the core, it uses pslibrary's PAW files with an added f projector. That projector was set by agreement with VASP, so a repeat in VASP isn't wholly independent. "}, "run_times": ["melt and quench of 2 cells with the learned potential PET-MAD, 64 runs (167 atoms): 2,157 to 5,094 s each on 4 vCPUs (AMD EPYC, Intel Xeon).", "r²SCAN relaxation in our DFT code, 122 runs (167 atoms): 182 to 1,385 s each on 16 vCPUs (AMD EPYC, Intel Xeon).", "HSE06 single point in our DFT code, 4 runs (167 atoms): 470 to 719 s each on 16 vCPUs (AMD EPYC).", "r²SCAN relaxation in our DFT code (167 atoms): 643 s on 16 vCPUs (AMD EPYC)."]}